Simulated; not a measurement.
{"formula": "PdCu6", "space_group": "R-3m", "property": "Bader charges", "method": {"name": "r²SCAN, with Bader's analysis of the density", "program": "our DFT code", "known_error": "In our tests on over 100 crystals, our DFT code's and VASP's mean charges of an element differed by 0.01 e in the median, and by about 0.3 e at most, in perchlorates, where our DFT code's match a calculation with all the electrons."}, "notes": ["Sites are numbered by element in the order of the structure's list, and are given only where an element's atoms differ by 0.05 e or more.", "A Bader charge is not an oxidation state: in a salt it's usually smaller, and in an alloy it also counts how the atoms share the space.", "Our own script averages the atoms' charges, and gives any maximum of the density on a bond between two like atoms of a non-metal or metalloid to those atoms.", "Electrons between the atoms, as in an electride, count as an atom's unless the density has a maximum there."], "structure": {"cell": {"a": 4.076, "c": 17.572}, "sites": [["Pd", "3a", 0, 0, 0], ["Cu", "6c", 0, 0, 0.1449], ["Cu", "6c", 0, 0, 0.2817], ["Cu", "6c", 0, 0, 0.4284]], "relaxed_in": "r²SCAN", "starting_structure": "a calculated one from the Alexandria database"}, "values": {"mean_charges_e": {"Pd": -0.4, "Cu": 0.07}, "charges_of_unlike_sites_e": {"Cu1": 0.04, "Cu2": 0.1, "Cu3": 0.06}, "mean_basin_volumes_Å3": {"Pd": 15.6, "Cu": 11.5}}, "ground_state": {"method": "r²SCAN", "program": "our DFT code", "energy_above_hull_meV_per_atom": 44, "magnetic_order": "none"}, "run_times": {"this_property": ["Our DFT code, r²SCAN single point with Bader charges (7 atoms, 1,323 k-points): 27 s on 4 vCPUs (AMD EPYC)."]}}